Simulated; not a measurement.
{"formula": "NaSrRhH6", "space_group": "F-43m", "property": "spin–orbit splittings at the band edges", "method": {"name": "r²SCAN with spin–orbit coupling", "program": "dft", "known_error": "In our tests on 11 semiconductors with no atom heavier than tellurium, r²SCAN's split-off energies were typically 5% under the measured ones (in Carrier and Wei, arXiv:cond-mat/0403409), while its gaps are usually too narrow, and its spin splittings have had only one test against measurement (Sakano et al., arXiv:1205.3005)."}, "notes": ["The bands, and so the gap, were made self-consistent with spin–orbit coupling, with no atom moved.", "The remaining notes are on the crystal's structure and ground state.", "The gap in r²SCAN is typically 20 to 30% too narrow, by our tests."], "structure": {"cell": {"a": 7.435}, "sites": [["Na", "4a", 0, 0, 0], ["Sr", "4b", 0.5, 0.5, 0.5], ["Rh", "4c", 0.25, 0.25, 0.25], ["H", "24g", 0.0272, 0.25, 0.25]], "relaxed_in": "r²SCAN", "starting_structure": "a calculated one, made by putting other elements into a structure from the Materials Project or the Crystallography Open Database and relaxing it with the learned potential PET-OMat"}, "values": {"r²SCAN_gap_without_the_coupling_eV": 3.5, "r²SCAN_gap_with_the_coupling_eV": 3.39, "valence_top_at": "W", "conduction_bottom_at": "X", "valence_spin_splitting_meV": 6, "conduction_spin_splitting_meV": 0, "conduction_spin_splitting_coefficient_α_eV_Å": "under 0.05"}, "ground_state": {"method": "r²SCAN", "program": "dft", "energy_above_hull_meV_per_atom": 0, "magnetic_order": "none"}, "notes_on_the_results": {"notes": ["Without the coupling, neither edge is a threefold level that lies clear of the other bands, so no split-off energy is given.", "Spins at the valence edge: the band's two branches lie 5.8 meV apart. The edge is a valley away from the k-points at which time reversal makes them meet, so it has no linear coefficient.", "Spins at the conduction edge: the band's two branches lie within 1 meV of each other. Near X they have no splitting that is linear in k, or one with a coefficient under 0.05 eV Å. The fit gives about 0.037, which is too small to be resolved here."]}, "run_times": {"this_property": ["r²SCAN+SOC single point with band energies (9 atoms, 5×5×5 k-mesh, with a search for the band edges over many further k-points): 13 s on 16 vCPUs (Intel Xeon)."]}}